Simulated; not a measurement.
{"material": "amorphous Ge₃₄Sb₁₃S₃₀Te₂₃", "nominal_atomic_percent": {"Ge": 34.0, "S": 30.0, "Sb": 13.0, "Te": 23.0}, "how_its_cells_were_made": "A learned potential (a NEP) cooled 6 melts of about 100 atoms (starting temperature 1200 K) at 0.7 K/ps, under 0.3 GPa, and another, PET-MAD, annealed them. VASP, in r²SCAN+rVV10 without spin, then relaxed each glass's atoms and volume at 0 K. The melts were cooled under a load, which was chosen to bring six trial glasses near their measured densities. So fast a quench leaves more disorder than a real glass has, and the composition may really crystallise or unmix.", "cell": "Number 5 of 6. One cell's values scatter about the glass's.", "atoms_in_the_cell": {"Ge": 34, "S": 30, "Sb": 12, "Te": 23}, "structure": {"method": "A learned potential's quench, last relaxed in r²SCAN+rVV10 by our DFT code.", "cubic_cell_side_angstrom": 14.103, "positions_angstrom": {"Ge": [[5.47, 9.18, 5.62], [11.09, 12.76, 5.22], [14.03, 12.47, 10.23], [9.81, 8.6, 5.15], [13.67, 11.57, 12.55], [13.14, 11.54, 8.1], [12.59, 2.45, 3.89], [0.05, 11.36, 2.91], [4.1, 3.15, 11.3], [0.71, 4.49, 10.44], [13.91, 2.78, 7.3], [2.5, 5.95, 12.74], [2.52, 0.01, 8.82], [9.54, 6.01, 2.53], [5.07, 6.7, 5.54], [12.69, 14.01, 0.79], [11.76, 8.79, 10.11], [13.85, 1.33, 11.86], [11.13, 3.32, 1.0], [0.02, 5.7, 2.59], [13.54, 12.89, 4.73], [6.11, 0.78, 7.87], [9.4, 6.49, 10.81], [7.09, 12.14, 5.75], [10.35, 7.88, 13.95], [2.92, 9.99, 11.85], [2.07, 4.31, 5.2], [8.93, 4.52, 5.68], [8.68, 0.97, 2.8], [9.98, 4.19, 9.88], [4.24, 5.98, 8.76], [11.62, 3.73, 8.0], [8.99, 11.91, 4.07], [4.12, 5.55, 2.43]], "S": [[0.53, 12.43, 6.64], [13.75, 4.91, 8.51], [10.08, 2.91, 11.73], [2.27, 4.3, 2.9], [7.77, 13.21, 8.12], [12.03, 0.41, 12.81], [4.91, 4.9, 0.49], [8.56, 12.89, 2.11], [3.91, 7.73, 2.57], [0.28, 0.78, 4.05], [2.36, 3.14, 9.84], [11.23, 1.13, 2.01], [6.16, 6.02, 7.35], [1.25, 6.56, 10.91], [0.68, 9.55, 12.2], [13.56, 3.55, 12.05], [5.57, 5.08, 4.03], [2.11, 12.06, 9.79], [9.11, 9.83, 3.27], [11.02, 11.81, 7.3], [9.95, 3.9, 3.07], [13.93, 4.17, 5.33], [13.68, 0.63, 9.77], [13.39, 3.56, 1.8], [3.61, 7.95, 13.02], [8.46, 6.74, 4.37], [0.82, 6.6, 0.48], [9.96, 7.98, 9.1], [10.81, 5.36, 6.62], [1.62, 0.58, 12.78]], "Sb": [[1.11, 0.75, 1.23], [2.07, 8.62, 1.1], [3.29, 3.14, 13.88], [6.26, 11.95, 11.46], [3.37, 9.92, 7.25], [3.24, 12.61, 4.41], [7.43, 2.5, 0.83], [9.75, 0.5, 8.57], [6.54, 8.83, 0.25], [9.01, 10.26, 14.03], [4.16, 1.27, 3.81], [7.77, 2.07, 12.05]], "Te": [[11.88, 6.86, 11.99], [8.62, 13.46, 11.97], [5.42, 10.92, 3.59], [11.22, 10.96, 11.37], [0.66, 9.08, 3.8], [3.37, 2.43, 6.35], [8.51, 5.99, 0.08], [4.36, 12.73, 7.21], [2.1, 12.24, 1.45], [8.16, 2.92, 8.41], [7.74, 9.55, 6.83], [5.12, 0.95, 0.5], [6.71, 1.01, 4.87], [13.63, 8.96, 8.29], [5.71, 5.14, 10.96], [4.36, 8.75, 9.56], [5.52, 11.53, 0.04], [11.68, 7.45, 2.13], [11.96, 11.61, 1.54], [2.48, 6.73, 6.06], [4.81, 0.66, 10.53], [10.32, 1.11, 5.84], [7.56, 9.27, 11.71]]}}, "density": {"method": "The volume that VASP's r²SCAN+rVV10 gave after the learned potential's quench.", "known_error": "It was about 4% under the measured density in 32 chalcogenide glasses and films.", "g_per_cm3": 4.63}, "thermal_conductivity": {"method": "Calculated by the harmonic theory of Allen and Feldman, in r²SCAN+rVV10 without spin, by our plane-wave PAW DFT code. That relaxed the cell's atoms again at its volume, to 0.003 eV/Å, and found its force constants by perturbation theory, at 300 eV and Γ. They were interpolated to 4×4×4 wavevectors. The long-ranged forces of the Born charges are left out in this cell, where the filled and empty levels at that k-point, which may be a defect's, lie within 0.5 eV, and the levels there are smeared by 0.05 eV. A mode's diffusivity sums its couplings to the others by the heat flux, and we gave that sum's delta function a Gaussian's standard deviation of 0.42 meV, which is four spacings of the lower half of the modes. The modes have Bose–Einstein statistics, and the structure is frozen at every temperature. Anharmonicity, the long free paths of sound waves, any electrons' heat and a film's interfaces are left out.", "known_error": "It usually reads low, and it failed its check on changes. For about 35 chalcogenide glasses and films at room temperature, it gave a median of about 0.75 of the measured value, and 0.6 to 1.15 for eight in ten. Most bulk selenides read about 0.7, as did Ge₂Sb₂Te₅, the best-measured film, while one laboratory's films and two Te-rich glasses mostly read high. It followed the changes among bulk Ge–Ga–Se glasses, but among like tellurides it did worse than assuming none. Other temperatures are unchecked, and many such glasses soften or crystallise below 600 K.", "at_300_k_w_per_m_k": 0.176, "along_x_y_and_z_at_300_k_w_per_m_k": [0.144, 0.182, 0.202], "by_temperature_w_per_m_k": {"100 K": 0.157, "150 K": 0.168, "200 K": 0.172, "250 K": 0.175, "300 K": 0.176, "400 K": 0.177, "500 K": 0.178, "600 K": 0.178}}, "run_times": ["r²SCAN+rVV10 relaxation, perturbation theory and Allen–Feldman sums in our DFT code (99 atoms): 704 s on 16 vCPUs (AMD EPYC)."]}